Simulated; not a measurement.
{"formula": "CsGe2VBr8", "space_group": "P-3", "property": "relaxed structure and formation energy", "method": {"name": "r²SCAN+U+rVV10 (U = 1 eV on V)", "program": "dft", "known_error": "On oxides and halides with a U in our tests, it missed measured formation enthalpies by 0.03 eV per atom and volumes by 2% on average. Its competing phases and elements may have used any of our builds. Put on one zero, their energies agreed within 0.13 meV per atom in nine of ten, but about one magnetic run in fifty ended in another state."}, "notes": ["A learned potential took the relaxation's first steps, and DFT finished it. No distortion of lower symmetry was looked for, except any that an order of spins or orbitals brings, so the crystal may be unstable against one.", "The hull is built from a list of measured and predicted phases of these elements, in the same method. Most of those were relaxed by a learned potential and then loosely by DFT, which in a few left the potential's cell as it was.", "The energies of the metals with a U, and of O₂, F₂ and Cl₂, each have a shift that is fitted to measured formation enthalpies.", "A label such as Br1 counts that element's sites, in the structure's order.", "Our list of phases has no other structure of this formula, so none was compared.", "Its gap is called direct or indirect in the zone of the magnetic cell, which is twice as large as the crystal's primitive cell and folds its bands.", "In our tests on five chlorides and bromides, the gap in r²SCAN with a U was up to 1.5 eV too narrow.", "r²SCAN+U+rVV10 can choose the wrong magnetic order, or give one to a crystal that really has none."], "caution": "Some of these results are doubtful; see the notes after them.", "values": {"formation_energy_eV_per_atom": -0.975, "energy_above_hull_meV_per_atom": 54, "band_gap_eV": 1.17, "gap_is_direct": false, "least_direct_gap_eV": 1.19, "density_g_per_cm3": 4.32, "volume_Å3_per_atom": 31.0, "magnetic_order": "antiferromagnetic", "kind_of_order_is_decided_in_this_method": false, "net_moment_μB_per_formula_unit": 0.0, "dimensions_of_bonding": 3, "is_polar": false, "nearest_neighbours_Å": {"Ge–Br": 2.43, "V–Br": 2.55, "Cs–Br": 3.66}, "neighbours": {"Cs": "12 Br (6 at 3.66 and 6 at 4.05 Å)", "Ge": "4 Br (1 at 2.43 and 3 at 2.80 Å) [GeBr₄, with angles of 90 and 120°]", "V": "6 Br at 2.55 Å [VBr₆ octahedron]", "Br1": "1 Ge at 2.43 Å and 3 Cs at 4.05 Å", "Br2": "1 V at 2.55 Å, 1 Ge at 2.80 Å (V–Br–Ge 105°) and 1 Cs at 3.66 Å"}, "lowest_mixture_of_other_formulas": [{"formula": "CsGeBr3", "space_group": "R3m", "share_of_atoms": 0.417, "formation_energy_eV_per_atom": -1.239, "structure_is_from": "the Materials Project"}, {"formula": "GeBr3", "space_group": "C2/m", "share_of_atoms": 0.333, "formation_energy_eV_per_atom": -0.631, "structure_is_by_analogy": true}, {"formula": "VBr2", "space_group": "P-3m1", "share_of_atoms": 0.25, "formation_energy_eV_per_atom": -1.209, "structure_is_from": "the Materials Project"}], "energy_above_that_mixture_meV_per_atom": 54}, "structure": {"cell": {"a": 6.936, "c": 8.929}, "sites": [["Cs", "1a", 0, 0, 0], ["Ge", "2d", "1/3", "2/3", 0.3377], ["V", "1b", 0, 0, 0.5], ["Br", "2d", "1/3", "2/3", 0.0655], ["Br", "6g", 0.0689, 0.3291, 0.6637]], "relaxed_in": "r²SCAN+U+rVV10 (U = 1 eV on V)", "before_relaxation": {"source": "a calculated one from the Alexandria database", "space_group": "P-3", "cell": {"a": 7.141, "c": 9.411}, "sites": [["Cs", "1a", 0, 0, 0], ["Ge", "2d", "1/3", "2/3", 0.3436], ["V", "1b", 0, 0, 0.5], ["Br", "2d", "1/3", "2/3", 0.0823], ["Br", "6g", 0.0507, 0.3145, 0.6565]]}}, "notes_on_the_results": {"notes": ["The lowest orders that were compared lie within 1 meV per magnetic atom of each other, so in this method the crystal would order only below about 10 K, if at all, unless other pairs of spins couple more strongly.", "Through its 4 Br, Ge shares corners with 3 V. Through its 6 Br, V shares corners with 6 Ge. That count leaves out Cs.", "The formation energy is relative to bcc Cs, diamond Ge, V's fitted energy and solid Br₂.", "The magnetic order is undecided, since the lowest states are too close to rank with confidence.", "The gap depends on the order: in r²SCAN+U+rVV10 and on the same k-points, another state, with a net moment of 2.0 μB per formula unit, has a gap that is 0.06 eV narrower.", "Occupations of the d shells' natural orbitals, out of 1 for each spin, with U = 1 eV on V: V, majority 0.99 × 2, 0.31 × 2, 0.16 and minority 0.24 × 2, 0.09, 0.06 × 2.", "The electrons with a U may settle in several states, and this is the lowest that a search found in this cell."]}, "run_times": {"relaxation_and_ground_state": ["The learned potential PET-OMat, first guess at the structure, which DFT may not use (12 atoms): 9 s on 4 vCPUs (AMD EPYC).", "r²SCAN+U+rVV10 single point (12 atoms, 24 k-points, spin-polarised): 74 s on 4 vCPUs (Intel Xeon).", "r²SCAN+U+rVV10 search for the lowest filling of the orbitals (12 atoms, 9 k-points, spin-polarised, light settings): 5.2 min on 4 vCPUs (Intel Xeon).", "r²SCAN+U+rVV10 search for the lowest filling of the orbitals (24 atoms, 8 k-points, spin-polarised, light settings): 36 s on 16 vCPUs (Intel Xeon).", "r²SCAN+U+rVV10 single point, 9 runs: from 11 s (12 atoms, 18 k-points, light settings) to 85 s (12 atoms, 24 k-points, spin-polarised) on 4 vCPUs (Intel Xeon), summing to 6.7 min.", "r²SCAN+U+rVV10 single point, 7 runs (spin-polarised): from 12 s (12 atoms, 135 k-points) to 60 s (24 atoms, 72 k-points) on 16 vCPUs (Intel Xeon), summing to 2.5 min.", "r²SCAN+U+rVV10 relaxation (12 atoms, 24 k-points, spin-polarised, 8 steps): 22 s on 16 vCPUs (Intel Xeon).", "r²SCAN+U+rVV10 single point with band energies, 3 runs (24 atoms, 72 k-points, spin-polarised): from 76 s (bands at 45 k-points) to 2.4 min (bands at 83 k-points) on 16 vCPUs (Intel Xeon), summing to 5.2 min.", "Together these used 3.2 vCPU-hours."]}}